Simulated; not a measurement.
{"formula": "CuCoMnO4", "space_group": "C222_1", "property": "a calculation that gave no result", "of": {"calculation": "magnetocrystalline anisotropy", "settings": {"functional": "r2SCAN", "self-consistent": false}}, "method": {"name": "magnetocrystalline anisotropy, for the crystal as relaxed in r²SCAN+U (U = 3 eV on Cu, 2.3 eV on Co and 1.7 eV on Mn)", "program": "dft"}, "notes": ["The remaining notes are on the crystal's structure and ground state.", "In our tests on ten oxides and oxychlorides of divalent Cu, the gap in r²SCAN with a U missed measured ones by 0.4 eV on average, and was from 1.0 too narrow to 0.4 too wide.", "r²SCAN+U can choose the wrong magnetic order, or give one to a crystal that really has none.", "Where Cu is beyond divalent, the gap and the moments can be false: r²SCAN with a U gave both to LaCuO₃, whose films are paramagnetic metals (Wang et al., arXiv:2504.07369, 2025).", "With a U, an order of the d orbitals can distort a crystal far more than it really does."], "structure": {"cell": {"a": 8.165, "b": 8.683, "c": 8.12}, "sites": [["Cu", "8c", 0.1234, 0.1284, 0.1234], ["Co", "4a", 0.7628, 0, 0], ["Co", "4b", 0, 0.7412, 0.25], ["Mn", "8c", 0.1274, 0.3793, 0.3726], ["O", "8c", 0.1094, 0.3895, 0.1429], ["O", "8c", 0.114, 0.1582, 0.372], ["O", "8c", 0.1347, 0.3969, 0.6094], ["O", "8c", 0.1446, 0.129, 0.878]], "relaxed_in": "r²SCAN+U (U = 3 eV on Cu, 2.3 eV on Co and 1.7 eV on Mn)", "starting_structure": "a calculated one from the Open Quantum Materials Database"}, "ground_state": {"method": "r²SCAN+U", "program": "dft", "energy_above_hull_meV_per_atom": 24, "magnetic_order": "antiferromagnetic"}, "notes_on_the_results": {"notes": ["The anisotropy is not settled, since the spins' response to spin–orbit coupling comes out unstable. An unstable response may be the method's fault, or the calculated collinear order may be no minimum.", "The remaining notes are on the crystal's structure and ground state.", "The crystal's relaxation began in space group P4_122 with 28 atoms in the primitive cell, and didn't keep that symmetry."]}, "run_times": {"this_calculation": ["r²SCAN single point with force-theorem magnetic anisotropy, stopped by an error, 3 runs (28 atoms, 45 k-points, spin-polarised): 2.9 to 3.8 min each on 16 vCPUs, summing to 10 min."]}}